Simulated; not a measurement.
{"formula": "C16H11N5O7", "space_group": "P-1", "property": "relaxed structure and formation energy", "method": {"name": "r²SCAN+rVV10", "program": "dft", "known_error": "On molecular and organic crystals with hydrogen in our tests, none with a Hubbard U, it put 14 formation energies 0.1 eV per atom below their measured enthalpies, and made volumes 5% too small, on average. Its competing phases and elements may have used any of our builds. Put on one zero, their energies agreed within 0.13 meV per atom in nine of ten, but about one magnetic run in fifty ended in another state."}, "notes": ["The hull is built from a list of measured and predicted phases of these elements, in the same method. Most of those were relaxed by a learned potential and then loosely by DFT, which in a few left the potential's cell as it was.", "The formation energy leaves out zero-point energy, which matters with so much hydrogen, and in our tests those of compounds rich in N–H bonds lay 0.06 to 0.19 eV per atom below their measured enthalpies.", "The cohesive energy is relative to free atoms, and not to free molecules.", "An organic compound can lie far above the hull and still keep, since its bonds change only over high barriers.", "The groups are judged by their atoms' distances, and leave out bonds to metals.", "A label such as C1 counts that element's sites, in the structure's order.", "The formation energy is relative to graphite, H₂ molecules, O₂ molecules and N₂ molecules.", "Our list of phases has no other structure of this formula, so none was compared.", "In a crystal of molecules, the gap in r²SCAN+rVV10 was typically 35 to 45% narrower than by G₀W₀ in our tests."], "values": {"formation_energy_eV_per_atom": -0.099, "energy_above_hull_meV_per_atom": 471, "cohesive_energy_eV_per_atom": 5.05, "band_gap_eV": 2.2, "gap_is_direct": true, "least_direct_gap_eV": 2.2, "density_g_per_cm3": 1.71, "volume_Å3_per_atom": 9.6, "magnetic_order": "none", "covalent_groups_of_non_metals_per_formula_unit": {"C6H2N3O7": 1, "C10H9N2": 1}, "dimensions_of_bonding": 0, "is_polar": false, "nearest_neighbours_Å": {"H–N": 1.02, "C–H": 1.08, "O–N": 1.22, "C–O": 1.24, "C–N": 1.33}, "neighbours": {"C1, C3, C6, C12 and C13": "2 C at 1.36 to 1.47 Å and 1 N at 1.34 to 1.45 Å", "C2": "1 O at 1.24 Å and 2 C at 1.46 Å", "C4, C5, C7, C8, C9, C10, C11 and C14": "1 H at 1.08 Å and 2 C at 1.36 to 1.40 Å (C–C–C 118 to 120°)", "C15 and C16": "1 H at 1.08 to 1.09 Å, 1 N at 1.33 to 1.34 Å and 1 C at 1.38 to 1.39 Å (N–C–C 119 to 123°)", "H1, H2, H3, H4, H5, H6, H7, H8, H9 and H11": "1 C at 1.08 to 1.09 Å", "H10": "1 N at 1.02 Å, facing 1 O at 2.45 Å (N–H···O 125°), with 1 N to the side at 2.13 Å (N–H···N 106°)", "O1, O2, O3, O5, O6 and O7": "1 N at 1.22 to 1.24 Å", "O4": "1 C at 1.24 Å", "N1, N2 and N3": "2 O at 1.22 to 1.24 Å (123 to 124° apart) and 1 C at 1.43 to 1.45 Å", "N4": "2 C at 1.33 and 1.34 Å (118° apart)", "N5": "1 H at 1.02 Å and 2 C at 1.34 and 1.35 Å (C–N–C 124°)"}, "lowest_mixture_of_other_formulas": [{"formula": "NH4HCO3", "space_group": "Pccn", "share_of_atoms": 0.513, "formation_energy_eV_per_atom": -0.965, "structure_is_from": "the Materials Project"}, {"formula": "C", "share_of_atoms": 0.333}, {"formula": "C3H3O3N3", "space_group": "C2/c", "share_of_atoms": 0.103, "formation_energy_eV_per_atom": -0.711, "structure_is_from": "the Materials Project"}, {"formula": "N2", "space_group": "P4_2/mnm", "share_of_atoms": 0.051, "formation_energy_eV_per_atom": -0.047, "structure_is_from": "the Materials Project"}], "energy_above_that_mixture_meV_per_atom": 471}, "structure": {"cell": {"a": 7.314, "b": 9.204, "c": 12.293, "alpha": 71.44, "beta": 75.97, "gamma": 75.9}, "sites": [["C", "2i", 0.0202, 0.2967, 0.4055], ["C", "2i", 0.0481, 0.2475, 0.2997], ["C", "2i", 0.0697, 0.8679, 0.6844], ["C", "2i", 0.0981, 0.7579, 0.4924], ["C", "2i", 0.1936, 0.9205, 0.5827], ["C", "2i", 0.2091, 0.8647, 0.4878], ["C", "2i", 0.2255, 0.303, 0.8589], ["C", "2i", 0.2344, 0.3963, 0.9262], ["C", "2i", 0.2538, 0.6296, 0.0483], ["C", "2i", 0.2558, 0.7524, 0.0902], ["C", "2i", 0.3071, 0.3397, 0.7415], ["C", "2i", 0.325, 0.5245, 0.8711], ["C", "2i", 0.332, 0.6359, 0.9325], ["C", "2i", 0.3375, 0.8791, 0.0173], ["C", "2i", 0.399, 0.4679, 0.6955], ["C", "2i", 0.4222, 0.8778, 0.9046], ["H", "2i", 0.107, 0.7183, 0.4169], ["H", "2i", 0.154, 0.2035, 0.8976], ["H", "2i", 0.1733, 0.3684, 0.0184], ["H", "2i", 0.1915, 0.5304, 0.1054], ["H", "2i", 0.1923, 0.7501, 0.1796], ["H", "2i", 0.2761, 1.0064, 0.5765], ["H", "2i", 0.2984, 0.2714, 0.6864], ["H", "2i", 0.3338, 0.9776, 0.048], ["H", "2i", 0.4687, 0.4986, 0.6047], ["H", "2i", 0.4817, 0.7546, 0.7836], ["H", "2i", 0.4936, 0.9682, 0.8414], ["O", "2i", 0.0175, 0.1261, 0.1238], ["O", "2i", 0.1059, 0.0655, 0.7494], ["O", "2i", 0.1425, 0.5211, 0.3171], ["O", "2i", 0.168, 0.291, 0.2121], ["O", "2i", 0.1992, 0.3895, 0.49], ["O", "2i", 0.3226, 0.8878, 0.2936], ["O", "2i", 0.4242, 0.0229, 0.3755], ["N", "2i", 0.051, 0.9398, 0.7759], ["N", "2i", 0.1289, 0.4098, 0.4037], ["N", "2i", 0.3266, 0.9279, 0.3799], ["N", "2i", 0.4073, 0.5593, 0.7581], ["N", "2i", 0.4173, 0.7579, 0.8668]], "relaxed_in": "r²SCAN+rVV10", "before_relaxation": {"source": "a measured one from the Crystallography Open Database", "space_group": "P-1", "cell": {"a": 7.414, "b": 9.377, "c": 12.369, "alpha": 71.68, "beta": 75.72, "gamma": 77.39}, "sites": [["C", "2i", 0.0223, 0.293, 0.4059], ["C", "2i", 0.0533, 0.2446, 0.3006], ["C", "2i", 0.0642, 0.8682, 0.684], ["C", "2i", 0.0975, 0.7603, 0.4934], ["C", "2i", 0.1884, 0.9218, 0.5833], ["C", "2i", 0.206, 0.8677, 0.4893], ["C", "2i", 0.2307, 0.3047, 0.8586], ["C", "2i", 0.2389, 0.3956, 0.9259], ["C", "2i", 0.2532, 0.6275, 0.0484], ["C", "2i", 0.2549, 0.7472, 0.0905], ["C", "2i", 0.307, 0.3441, 0.7417], ["C", "2i", 0.3247, 0.5241, 0.8716], ["C", "2i", 0.3315, 0.6341, 0.9336], ["C", "2i", 0.3368, 0.8724, 0.0185], ["C", "2i", 0.3939, 0.4731, 0.6957], ["C", "2i", 0.4215, 0.8724, 0.9073], ["H", "2i", 0.1074, 0.7257, 0.4275], ["H", "2i", 0.1729, 0.2158, 0.8928], ["H", "2i", 0.1874, 0.3707, 0.0067], ["H", "2i", 0.1986, 0.5413, 0.098], ["H", "2i", 0.1998, 0.7439, 0.1691], ["H", "2i", 0.2616, 0.9956, 0.5788], ["H", "2i", 0.3002, 0.2845, 0.6938], ["H", "2i", 0.3339, 0.9567, 0.0463], ["H", "2i", 0.4497, 0.4982, 0.6156], ["H", "2i", 0.4732, 0.7571, 0.7968], ["H", "2i", 0.4832, 0.955, 0.8576], ["O", "2i", 0.0201, 0.1301, 0.123], ["O", "2i", 0.1013, 0.0611, 0.7522], ["O", "2i", 0.1392, 0.5195, 0.3206], ["O", "2i", 0.1755, 0.2886, 0.214], ["O", "2i", 0.2054, 0.3844, 0.4873], ["O", "2i", 0.3272, 0.8883, 0.2957], ["O", "2i", 0.4232, 0.0244, 0.3773], ["N", "2i", 0.0465, 0.937, 0.7771], ["N", "2i", 0.1307, 0.4059, 0.4038], ["N", "2i", 0.327, 0.9296, 0.3819], ["N", "2i", 0.4031, 0.5635, 0.7578], ["N", "2i", 0.4171, 0.7553, 0.8687]]}}, "measured": ["Measured at 120 K: a = 7.414 Å, b = 9.377 Å, c = 12.369 Å, α = 71.68°, β = 75.72° and γ = 77.39° (Kavitha et al., Acta Crystallographica C, 2006; COD 2015274). The relaxed volume is 4.2% smaller. In the measured cell, the relaxed fractional coordinates put every atom but H within 0.07 Å of its measured place, and every H within 0.21 Å. A measured place of H is often rough, above all where it was found with X-rays, which hardly see H and put it too near the atom that it is bonded to."], "notes_on_the_results": {"notes": ["DFT reaches this structure both by itself and after a learned potential has taken the relaxation's first steps. No distortion of lower symmetry was looked for, except any that an order of spins or orbitals brings, so the crystal may be unstable against one.", "The strongest bonds, judged by their lengths, form separate C₁₀H₉N₂ and C₆H₂O₇N₃ groups, and the shortest contact between those is H–O at 2.17 Å. Between atoms other than H it is O–N at 2.92 Å.", "No moments survive from a start with parallel spins.", "The band gap is direct, at a point near k = (0.21, −0.01, 0.3). The valence bands are as high at Γ, to within 0.01 eV. Here k is in the reciprocal axes of the conventional cell."]}, "run_times": {"relaxation_and_ground_state": ["The learned potential PET-MAD, first guess at the structure, which DFT may not use (78 atoms): 85 s on 4 vCPUs (AMD EPYC).", "r²SCAN+rVV10 single point, 2 runs (78 atoms, spin-polarised): 21 s (18 k-points) and 22 s (12 k-points) on 16 vCPUs (Intel Xeon).", "r²SCAN+rVV10 relaxation, 4 runs (78 atoms): from 13 s (18 k-points, 2 steps) to 68 s (12 k-points, 15 steps) on 16 vCPUs, summing to 2.4 min.", "r²SCAN+rVV10 single point with band energies, 3 runs (78 atoms, 18 k-points): from 14 s (bands at 30 k-points) to 41 s (bands at 59 k-points) on 16 vCPUs, summing to 86 s.", "Together these used 78 vCPU-minutes."]}}